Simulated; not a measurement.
{"formula": "Zn3Ga12Al", "space_group": "P-1", "property": "plasma frequency and Fermi velocity", "method": {"name": "r²SCAN", "program": "The DFT code and BoltzTraP2 26.3.1", "known_error": "In our tests on 28 metals, its plasma frequencies missed the measured ones by 13% in the median and were mostly too high, most of all in the magnets Fe and FeSn, at 1.7 and 2.6 times the measured."}, "caution": "Some of these results are doubtful; see the notes after them.", "values": {"plasma_frequency_eV": null, "rms_fermi_velocity_1e5_m_per_s": null, "resistivity_times_mean_free_path_1e-16_ohm_m2": null}, "structure": {"cell": {"a": 4.311, "b": 6.29, "c": 11.036, "alpha": 92.2, "beta": 80.07, "gamma": 72.41}, "sites": [["Zn", "1a", 0, 0, 0], ["Zn", "2i", 0.0036, 0.7492, 0.2447], ["Ga", "1e", 0.5, 0.5, 0], ["Ga", "1f", 0.5, 0, 0.5], ["Ga", "2i", -0.0004, 0.6268, 0.8753], ["Ga", "2i", 0.0045, 0.1175, 0.3727], ["Ga", "2i", 0.4998, 0.1222, 0.8765], ["Ga", "2i", 0.4989, 0.2524, 0.2508], ["Ga", "2i", 0.5001, 0.3681, 0.6303], ["Al", "1g", 0, 0.5, 0.5]], "relaxed_in": "r²SCAN", "starting_structure": "a calculated one from the Alexandria database"}, "ground_state": {"method": "r²SCAN", "program": "dft", "energy_above_hull_meV_per_atom": 104, "magnetic_order": "none"}, "notes_on_the_results": {"notes": ["The sums over the Fermi surface are at 300 K, without spin–orbit coupling. The plasma frequency is Drude's, unscreened. All electrons are taken to have one mean free path λ, which isn't calculated. Correlations that make electrons heavier are left out. The figures below failed a check, so they are only a guide, and aren't given as values.", "The plasma frequency is 9.25 eV at 20° from [1−1−1], 9.23 at 25° from [1−10] and 7.75 at 23° from [110], with a root mean square of 8.77. The root-mean-square velocity is 12.9 × 10⁵ m/s. On their own k-mesh, these sums have 0.31 states per eV and atom at the Fermi level.", "The resistivity times λ is 8.05 × 10⁻¹⁶ Ω m² at 14° from [01−1], 8.16 at 30° from [1−1−1] and 10.9 at 22° from [110], with a harmonic mean of 8.86.", "These figures aren't settled: between the two densest k-meshes that were used, the lowest, the middle and the highest plasma frequency differ by 0.49, 0.77 and 0.66 eV, and their root mean square by 7%.", "These figures fail our check of the slopes at some points, where the interpolated ones are about 10% too shallow."]}, "run_times": {"this_property": ["r²SCAN single point with band energies, 17 runs (16 atoms, 162 k-points): from 29 s (bands at 320 k-points) to 2.2 min (bands at 1,001 k-points) on 16 vCPUs, summing to 23 min.", "BoltzTraP2, band interpolation and Boltzmann transport, 4 runs (16 atoms): from 13 s (9 bands, 146 irreducible k-points) to 61 s (10 bands, 3,004 irreducible k-points) on 4 vCPUs (AMD EPYC), summing to 2.0 min.", "BoltzTraP2, band interpolation and Boltzmann transport (16 atoms, 10 bands, 8,962 irreducible k-points): 3.3 min on 32 vCPUs (AMD EPYC).", "Together these used 7.9 vCPU-hours."]}}